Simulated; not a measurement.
{"formula": "CaZrGeO5", "space_group": "P-1", "property": "point defect", "of": {"defect": "O vacancy", "site": ["O", "2i", 0.0734, 0.6627, 0.8728]}, "method": {"name": "HSE06 supercell at one k-point, with the atoms held where r²SCAN left them after a search in PBEsol, and corrected for its size", "program": "VASP 6.6.1, with our DFT code for the band gap and the permittivities, and pydefect 0.10.1 for the correction", "known_error": "Seven anion vacancies' levels were 0.5 eV from measured ones on average."}, "notes": ["Charges from +2 to 0 were calculated, in a supercell of 80 atoms whose images lie 10.5 Å apart. There, at one mean-value k-point, away from Γ, VASP relaxed eleven defect structures with PBEsol, and then, with r²SCAN, the best at each charge that the defect held. A relaxation stops, often at its first step in the second functional, once it is predicted to gain under 4 meV more in the first or 8 meV in the second, and that gain is counted. One that runs out of steps may have up to 50 meV left. The size correction (after Kumagai and Oba) uses a static permittivity of 13 to 20 by axis. Of three sites it is on the one that is lowest at a charge of +2, by 0.01 and 0.34 eV in PBEsol. Its other charges were started only there, and on another site its levels may differ. Of the five sites that O has, only three were calculated.", "The remaining notes are on the crystal's structure and ground state.", "The gap in r²SCAN is typically 20 to 30% too narrow, by our tests."], "caution": "Some of these results are doubtful; see the notes after them.", "structure": {"cell": {"a": 5.579, "b": 5.79, "c": 7.469, "alpha": 104.42, "beta": 101.78, "gamma": 107.29}, "sites": [["Ca", "2i", 0.3462, 0.6811, 0.2052], ["Zr", "1a", 0, 0, 0], ["Zr", "1b", 0, 0, 0.5], ["Ge", "2i", 0.3148, 0.6747, 0.7508], ["O", "2i", 0.0734, 0.6627, 0.8728], ["O", "2i", 0.1028, 0.9303, 0.2509], ["O", "2i", 0.2829, 0.3748, 0.6045], ["O", "2i", 0.3112, 0.891, 0.6251], ["O", "2i", 0.3975, 0.2459, 0.0567]], "relaxed_in": "r²SCAN", "starting_structure": "a calculated one from the Materials Project"}, "values": {"host_band_gap_eV": 5.67, "stable_charges": [2, 0], "further_charges_may_be_stable": true, "transition_levels": [{"charges": "+2/0", "above_valence_band_eV": 2.83, "below_conduction_band_eV": 2.83}]}, "ground_state": {"method": "r²SCAN", "program": "our DFT code", "energy_above_hull_meV_per_atom": 10, "magnetic_order": "none"}, "notes_on_the_results": {"notes": ["VASP then ran HSE06 on three of the defect's structures and on the perfect cell, with the atoms held. Those are the states that were stable in r²SCAN or might become so, and the hybrid hasn't tested any other charge. The valence-band top is the perfect cell's highest level, moved by r²SCAN's step from its k-point to the true top, and the gap of 5.7 eV is HSE06's by our DFT code.", "As the Fermi level rises through the gap, the defect's charge goes from +2 to 0. (+2/0) lies 2.83 eV above the valence-band top and 2.83 eV below the conduction-band bottom. It takes more than one electron at once (negative U), and there the charge +1 lies 0.65 eV higher. No negative state was found to be stable in the gap.", "Counting from the valence-band top, the study from r²SCAN's energies, in the same gap, has (+2/0) at 2.71 eV.", "At a charge of +2, one Ge atom nearby moves 1.1 Å away from the site, and then has 4 O at 1.74 to 1.87 Å. At a charge of 0, one O atom nearby moves 2.8 Å, into the empty site (so that the vacancy is then on that atom's site), and then has 1 Ge at 1.89 Å, 1 Zr at 2.08 Å and 2 Ca at 2.39 to 2.47 Å.", "No run was made at a negative charge, since the search stops where PBEsol shows no level of the defect's own for more electrons, so such a state isn't ruled out.", "At a charge of 0 the vacancy has moved from the site that is named to a neighbouring one, which may be of another kind. Only the nearest neighbours are listed, so longer bonds may be left out.", "HSE06 often makes so wide a gap too narrow, by a few tenths of an eV or, in the widest, by over 2 eV, so levels may lie further from one edge or both than is given, and one just inside the true gap may be missed."]}, "run_times": {"this_property": ["Our DFT code, r²SCAN single point (16 atoms, 48 k-points): 13 s on 4 vCPUs (AMD EPYC).", "Our DFT code, HSE06 single point with band energies (16 atoms, 36 k-points, bands at 2 k-points): 76 s on 16 vCPUs (AMD EPYC).", "Our DFT code, r²SCAN single point with band energies (16 atoms, 120 k-points, bands at 4 k-points): 9 s on 16 vCPUs (AMD EPYC).", "Our DFT code, r²SCAN DFPT Γ-point phonons, permittivity and Born charges with their ground state (16 atoms, 48 k-points, further k-points of its own for the field's response): 41 s on 16 vCPUs (AMD EPYC).", "pydefect, finite-size charge corrections, 11 runs: 2 to 3 s each on 4 vCPUs, summing to 29 s.", "Its runs, timed or not, include those on the perfect crystal, and the semilocal search for the defect's structures."]}}